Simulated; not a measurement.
{"formula": "La5CoAu2", "space_group": "Pbam", "property": "Mössbauer parameters", "of": {"nucleus": "197Au"}, "method": {"name": "r²SCAN", "program": "dft", "known_error": "Those of linear gold(I) were 11 to 38% too small, and those of square-planar gold(III) up to 1.9 mm/s off, most of all where the measured one is near zero."}, "notes": ["Spin–orbit coupling is left out, which can move the gradients at and beside Au. In our tests it moved some heavy elements' by next to nothing, and Bi's in Bi₂Se₃ by over half.", "The line was fitted to shifts from −1.47 to +2.45 mm/s, so one outside that range may be further off.", "The remaining notes are on the crystal's structure and ground state.", "r²SCAN puts the magnetic metals Cr, Fe and Co too low in energy beside many of their compounds, so one that has been made can seem unstable, most of all where that element is among its competing phases."], "structure": {"cell": {"a": 9.006, "b": 12.851, "c": 4.025}, "sites": [["La", "2a", 0, 0, 0], ["La", "4g", 0.1539, 0.2933, 0], ["La", "4h", 0.1642, 0.5673, 0.5], ["Co", "2c", 0, 0.5, 0], ["Au", "4h", 0.0684, 0.824, 0.5]], "relaxed_in": "r²SCAN", "starting_structure": "a calculated one from the Alexandria database"}, "values": {"sites": {"Au": {"isomer_shift_mm_per_s": null, "quadrupole_splitting_mm_per_s": 3.05, "Vzz_1e21_V_per_m2": 27.2, "asymmetry": 0.6, "Vzz_axis": "along c"}}}, "ground_state": {"method": "r²SCAN", "program": "dft", "energy_above_hull_meV_per_atom": 9, "magnetic_order": "none"}, "notes_on_the_results": {"notes": ["The parameters are for atoms at rest. Velocities are for the γ ray of 77.3 keV. The splitting has the sign of eQVzz, for the ground level's tabulated quadrupole moment Q of +547 mb (Stone, IAEA, INDC(NDS)-0833, 2021).", "At Au the isomer shift comes out as +7.40 mm/s.", "By Löwdin's projections in the DFT code, Au's d orbitals hold 9.56 electrons, and dxy + dx²−y² − (dxz + dyz)/2 − dz² is 0.00, with z along the axis of Vzz. These counts move charge from anions to cations, so they compare only between sites with like neighbours, and to about 0.03 electron. A positive imbalance makes Vzz more positive, but uneven p orbitals, which aren't counted, often outweigh it.", "The isomer shift is against a source in Pt, from the density at the nucleus by a straight line that is fitted to the measured shifts of 12 sites. It misses those by nearly a fifth of their range, so the shift isn't given as a value."]}, "run_times": {"this_property": ["r²SCAN single point with electric field gradients (16 atoms, 432 k-points): 5.2 min on 4 vCPUs (Intel Xeon).", "r²SCAN single point with electric field gradients on a coarser k-mesh as a check (16 atoms, 192 k-points): 2.2 min on 4 vCPUs (Intel Xeon).", "r²SCAN single point (16 atoms, 192 k-points): 31 s on 16 vCPUs (AMD EPYC).", "Together these used 38 vCPU-minutes."]}}